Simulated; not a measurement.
{"formula": "RbTlAg2Cl6", "space_group": "R3", "property": "electric field gradients and quadrupole couplings", "method": {"name": "r²SCAN+rVV10", "program": "dft", "known_error": "In our tests on 74 crystals, 83 quadrupole couplings of various elements lay typically 10% from the measured ones, and within 25% four times in five, though small ones can be far off."}, "notes": ["The gradients are for atoms at rest. Vzz is the tensor's principal value of largest size. A coupling is the size of eQVzz/h, for the isotope's tabulated quadrupole moment Q (Stone, IAEA, INDC(NDS)-0833, 2021). A site's number counts its element's sites in the structure's order.", "Spin–orbit coupling is left out, which can move the gradients at and beside Tl. In our tests it moved some heavy elements' by next to nothing, and Bi's in Bi₂Se₃ by over half.", "We haven't compared a gradient at Tl with measurement, so the known error doesn't cover it.", "The remaining notes are on the crystal's structure and ground state.", "r²SCAN+rVV10 puts Cu's and Ag's filled d levels too high, so such a compound's gap is typically 1 to 2 eV too narrow, and can close."], "caution": "Some of these results are doubtful; see the notes after them.", "values": {"sites": {"Rb": {"Vzz_1e21_V_per_m2": 3.3, "asymmetry": 0.0, "isotope": "87Rb", "quadrupole_coupling_size_MHz": 10.6, "highest_NQR_line_MHz": 5.32}, "Tl": {"Vzz_1e21_V_per_m2": -1.68, "asymmetry": 0.0}, "Ag1": {"Vzz_1e21_V_per_m2": -1.53, "asymmetry": 0.0}, "Ag2": {"Vzz_1e21_V_per_m2": 0.83, "asymmetry": 0.0}, "Cl1": {"Vzz_1e21_V_per_m2": 13.2, "asymmetry": 0.69, "Vzz_axis": "towards a neighbouring Tl", "isotope": "35Cl", "quadrupole_coupling_size_MHz": 26.0, "highest_NQR_line_MHz": 14.0}, "Cl2": {"Vzz_1e21_V_per_m2": 9.37, "asymmetry": 0.99, "isotope": "35Cl", "quadrupole_coupling_size_MHz": 18.5, "highest_NQR_line_MHz": 10.7}}}, "structure": {"cell": {"a": 6.941, "c": 19.178}, "sites": [["Rb", "3a", 0, 0, 0], ["Tl", "3a", 0, 0, 0.4681], ["Ag", "3a", 0, 0, 0.277], ["Ag", "3a", 0, 0, 0.8027], ["Cl", "9b", 0.0151, 0.3408, 0.2067], ["Cl", "9b", 0.0089, 0.5706, 0.0463]], "relaxed_in": "r²SCAN+rVV10", "starting_structure": "a calculated one from the Alexandria database"}, "ground_state": {"method": "r²SCAN+rVV10", "program": "dft", "energy_above_hull_meV_per_atom": 42, "magnetic_order": "none"}, "notes_on_the_results": {"notes": ["By Löwdin's projections, Cl1's p orbital along the axis of Vzz holds 1.68 electrons, and the two across it 1.91 each on average; Cl2's p orbital along the axis of Vzz holds 1.71 electrons, and the two across it 1.90 each on average. These counts move charge from anions to cations, so they compare only between sites with like neighbours, and to about 0.03 electron. In our tests such counts followed large changes of a gradient, but not always those of about 10%.", "Where the asymmetry is near 1, Vzz's sign and axis say little."]}, "run_times": {"this_property": ["r²SCAN+rVV10 single point with electric field gradients (10 atoms, 162 k-points): 94 s on 4 vCPUs (Intel Xeon).", "r²SCAN+rVV10 single point (10 atoms, 162 k-points): 69 s on 4 vCPUs (Intel Xeon).", "Together these used 11 vCPU-minutes."]}}